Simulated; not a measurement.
{"material": "amorphous Sc₀.₈Er₀.₂O₁.₅ on Si", "family": "amorphous insulators on silicon, germanium and other cubic channels", "design": {"channel": "Si", "host": "Sc", "guest": "Er", "share": 0.2, "nitrogen": 0}, "what": "one periodic stack of amorphous Sc₀.₈Er₀.₂O₁.₅ and Si(001), with two interfaces", "formula": "Er9Sc37O85Si88", "method": "A stack is periodic, with two abrupt interfaces on Si(001), and has no native oxide, interlayer, hydrogen or fixed charge. The insulator has just enough extra anions to take the electrons of the faces' cut bonds. The insulator was melted and quenched between the faces by the learned potential PET-MAD, with every mass set to 25 u, under restraints that keep the channel whole, its back bonds free of anions, the anions apart and the film unpolarised. Then r²SCAN relaxed it for up to about eight steps at one k-point, with the channel's inner planes held, and lined up the two sides by the potentials at their atoms. The insulator's edges are medians over 6 cells of the glass alone, which PET-MAD quenched and r²SCAN relaxed. They are from PBE0 with 1/ε∞ of exact exchange, in one snapshot of PET-MAD's zero-point and 300 K vibrations. The channel's edges are HSE06's at r²SCAN's lattice, with the valence edge raised as spin–orbit coupling raises r²SCAN's. The code is our DFT code, but for the channel's lattice and spin–orbit shift and the glass's ε∞, which are VASP's.", "check_against_measurements": {"summary": "This method failed its check, against internal photoemission from one group on 12 channels and photoemission from seven groups on silicon. Between channels, a change in the insulator's conduction edge over the channel's valence edge was 0.68 eV off (root mean square), where 0.5 was allowed and predicting no change gives 0.70. A change of insulator was 0.69 eV off for electrons, against 0.64, and 0.87 for holes, against 0.92. Without silica, both were about twice as far off as predicting no change. Against internal photoemission, the conduction edges of insulators other than silica lay 0.5 eV too low on silicon, on average, and 0.5 eV too high on germanium. Barriers for holes were 0.7 eV too high on average, and Al₂O₃'s and HfO₂'s on silicon 0.9 to 2.3 eV too high. Nine of the alloy channels weren't compared, SiGe among them. The channel's gap, which the barrier for electrons subtracts, is unchecked, as are the density, the permittivity and the bonds.", "properties": {}}, "known_limit": "Where our DFT code holds a lanthanide's 4f shell in the core, it uses pslibrary's PAW files with an added f projector. That projector was set by agreement with VASP, so a repeat in VASP isn't wholly independent.", "caveats": ["The potential feels no long-range field, and it sets where the ions near the interface end up, and so the interface's dipole. Melting eight pairs again in r²SCAN moved their mean barriers by up to 0.7 eV, and the standard errors leave that out.", "A stack has a gap if r²SCAN gives it over 0.3 eV at its one k-point. The others are averaged in, and the mean is unsound if they are the majority.", "The learned potential treated Er as Y. DFT has Er with its 4f shell in the core, so the edges leave out any 4f levels.", "By our own rule, a cell is partly crystallised if its cations' strongest Bragg peak is over half a perfect crystal's. Glassy ones have 0.15 to 0.4 of it, and some lie between.", "The hybrid's gaps of these glasses can miss those of real films by about 2 eV either way. Silica's is 9.9 eV against a measured 8.9 (Afanas'ev and Stesmans, 2000)."], "against_photoemission": "This very pair wasn't compared. In the check's Sc₂O₃ on Si, the insulator's conduction edge over the channel's valence edge is 0.33 eV below one group's measured value, and the barrier for holes is 0.51 eV above what follows from that group's gap of the insulator. This design may miss by another amount.", "this_stack": {"electron_barrier_ev": 1.336, "hole_barrier_ev": 3.505, "r2scan_gap_at_one_k_point_ev": 1.144}, "mean_of_all_stacks": {"electron_barrier_ev": 1.636, "hole_barrier_ev": 3.205, "percent_with_a_gap": 100.0}, "partly_crystallised": false, "strongest_bragg_peak_of_the_cations": 0.241, "mean_atom_of_the_channel_faces": {"bonds_to_insulator_anions": 2.0, "bonds_to_insulator_cations": 0.0, "bonds_along_the_face": 0.0, "share_with_under_four_bonds": 0.0}, "largest_force_left_ev_angstrom": 0.076, "quench_ps": 13.8, "structure_from_learned_potential": {"lattice_angstrom": [[10.88, 0.0, 0.0], [0.0, 10.88, 0.0], [0.0, 0.0, 31.161]], "sites_fractional": [["Si", 0.0269, 0.0182, 0.44], ["Si", 0.2085, 0.2513, 0.4441], ["Si", 0.005, 0.5281, 0.4291], ["Si", 0.2346, 0.725, 0.4342], ["Si", 0.5074, 0.0297, 0.4478], ["Si", 0.7258, 0.2282, 0.4418], ["Si", 0.5261, 0.5154, 0.4338], ["Si", 0.7264, 0.7288, 0.4384], ["Si", 0.1144, 0.376, 0.3917], ["Si", 0.3685, 0.1395, 0.4012], ["Si", 0.1306, 0.8788, 0.3941], ["Si", 0.3787, 0.6204, 0.3917], ["Si", 0.6308, 0.3697, 0.3929], ["Si", 0.8714, 0.1191, 0.3979], ["Si", 0.614, 0.8807, 0.3997], ["Si", 0.8649, 0.6368, 0.3891], ["Si", 0.9918, 0.2448, 0.3502], ["Si", 0.2567, 0.0063, 0.3519], ["Si", 0.0026, 0.7564, 0.3489], ["Si", 0.2487, 0.4968, 0.3491], ["Si", 0.4965, 0.2496, 0.3513], ["Si", 0.7466, 0.9964, 0.3525], ["Si", 0.5, 0.7546, 0.3505], ["Si", 0.7502, 0.4975, 0.3483], ["Si", 0.125, 0.125, 0.3055], ["Si", 0.375, 0.375, 0.3055], ["Si", 0.125, 0.625, 0.3055], ["Si", 0.375, 0.875, 0.3055], ["Si", 0.625, 0.125, 0.3055], ["Si", 0.875, 0.375, 0.3055], ["Si", 0.625, 0.625, 0.3055], ["Si", 0.875, 0.875, 0.3055], ["Si", 0.0, 0.0, 0.2619], ["Si", 0.25, 0.25, 0.2619], ["Si", 0.0, 0.5, 0.2619], ["Si", 0.25, 0.75, 0.2619], ["Si", 0.5, 0.0, 0.2619], ["Si", 0.75, 0.25, 0.2619], ["Si", 0.5, 0.5, 0.2619], ["Si", 0.75, 0.75, 0.2619], ["Si", 0.125, 0.375, 0.2182], ["Si", 0.375, 0.125, 0.2182], ["Si", 0.125, 0.875, 0.2182], ["Si", 0.375, 0.625, 0.2182], ["Si", 0.625, 0.375, 0.2182], ["Si", 0.875, 0.125, 0.2182], ["Si", 0.625, 0.875, 0.2182], ["Si", 0.875, 0.625, 0.2182], ["Si", 0.0, 0.25, 0.1746], ["Si", 0.25, 0.0, 0.1746], ["Si", 0.0, 0.75, 0.1746], ["Si", 0.25, 0.5, 0.1746], ["Si", 0.5, 0.25, 0.1746], ["Si", 0.75, 0.0, 0.1746], ["Si", 0.5, 0.75, 0.1746], ["Si", 0.75, 0.5, 0.1746], ["Si", 0.125, 0.125, 0.1309], ["Si", 0.375, 0.375, 0.1309], ["Si", 0.125, 0.625, 0.1309], ["Si", 0.375, 0.875, 0.1309], ["Si", 0.625, 0.125, 0.1309], ["Si", 0.875, 0.375, 0.1309], ["Si", 0.625, 0.625, 0.1309], ["Si", 0.875, 0.875, 0.1309], ["Si", 0.0005, 0.9996, 0.0898], ["Si", 0.2539, 0.2467, 0.0866], ["Si", 0.0009, 0.4998, 0.0868], ["Si", 0.2517, 0.7504, 0.0857], ["Si", 0.4976, 0.0011, 0.0851], ["Si", 0.7521, 0.2512, 0.0845], ["Si", 0.5068, 0.4981, 0.0875], ["Si", 0.7459, 0.7523, 0.087], ["Si", 0.1338, 0.379, 0.0442], ["Si", 0.3767, 0.1252, 0.0388], ["Si", 0.1216, 0.8818, 0.0447], ["Si", 0.3848, 0.6237, 0.0442], ["Si", 0.6332, 0.3842, 0.0395], ["Si", 0.8855, 0.1209, 0.0438], ["Si", 0.6159, 0.8705, 0.0408], ["Si", 0.8779, 0.631, 0.0449], ["Si", 0.035, 0.2327, 0.0023], ["Si", 0.225, 0.0115, 0.9968], ["Si", 0.9791, 0.7762, 0.0012], ["Si", 0.276, 0.4882, 0.0008], ["Si", 0.4829, 0.2822, 0.9981], ["Si", 0.7685, 0.9763, 0.0035], ["Si", 0.5159, 0.7194, 0.9931], ["Si", 0.7475, 0.5339, 0.9956], ["O", 0.1225, 0.6223, 0.445], ["O", 0.1281, 0.3994, 0.6259], ["Sc", 0.3337, 0.0875, 0.5564], ["Sc", 0.9756, 0.671, 0.6959], ["O", 0.9137, 0.8255, 0.8629], ["O", 0.6322, 0.2879, 0.6551], ["O", 0.531, 0.8189, 0.6981], ["O", 0.0461, 0.4346, 0.5469], ["Sc", 0.0218, 0.6802, 0.8325], ["O", 0.8729, 0.249, 0.7072], ["O", 0.2009, 0.2795, 0.7144], ["O", 0.082, 0.6574, 0.6397], ["Sc", 0.1911, 0.1864, 0.7759], ["O", 0.5576, 0.602, 0.7683], ["Sc", 0.995, 0.5292, 0.6009], ["O", 0.2166, 0.3216, 0.4894], ["O", 0.3886, 0.2799, 0.5549], ["O", 0.1795, 0.0991, 0.8373], ["Sc", 0.0056, 0.9946, 0.682], ["O", 0.0595, 0.1611, 0.6532], ["O", 0.3811, 0.8452, 0.8523], ["O", 0.1567, 0.5696, 0.8055], ["O", 0.271, 0.5143, 0.5503], ["O", 0.0573, 0.829, 0.7152], ["O", 0.3582, 0.1129, 0.8942], ["Sc", 0.9135, 0.1627, 0.7638], ["O", 0.964, 0.2943, 0.9616], ["Sc", 0.8731, 0.3978, 0.5244], ["O", 0.8695, 0.3136, 0.879], ["O", 0.0416, 0.2957, 0.7786], ["O", 0.3228, 0.7716, 0.7564], ["Sc", 0.5352, 0.1327, 0.7639], ["O", 0.9187, 0.6802, 0.7747], ["O", 0.6418, 0.6387, 0.9807], ["O", 0.4692, 0.4522, 0.4755], ["O", 0.3403, 0.0619, 0.77], ["O", 0.3704, 0.34, 0.652], ["O", 0.827, 0.5202, 0.9514], ["Sc", 0.0144, 0.3423, 0.6797], ["Sc", 0.0397, 0.9675, 0.8513], ["O", 0.3398, 0.7175, 0.6375], ["Er", 0.5355, 0.6512, 0.6135], ["O", 0.7834, 0.293, 0.4833], ["O", 0.5318, 0.5573, 0.675], ["Er", 0.5478, 0.0731, 0.9173], ["O", 0.2268, 0.5659, 0.9606], ["Sc", 0.6957, 0.8789, 0.7175], ["O", 0.7289, 0.8364, 0.7789], ["Sc", 0.9261, 0.8216, 0.519], ["O", 0.445, 0.7402, 0.9472], ["Sc", 0.7541, 0.3983, 0.6131], ["Sc", 0.9645, 0.4314, 0.9108], ["O", 0.9234, 0.5745, 0.8715], ["Sc", 0.1834, 0.1779, 0.8974], ["O", 0.1162, 0.8431, 0.8065], ["Er", 0.7267, 0.6236, 0.8039], ["O", 0.8553, 0.9968, 0.725], ["O", 0.7041, 0.1372, 0.8791], ["Sc", 0.4025, 0.8118, 0.5226], ["Sc", 0.4467, 0.4766, 0.5359], ["O", 0.4104, 0.1045, 0.6154], ["O", 0.2735, 0.7435, 0.4847], ["Sc", 0.7401, 0.1519, 0.6822], ["O", 0.6724, 0.6723, 0.8672], ["Sc", 0.7286, 0.2834, 0.8391], ["Sc", 0.4744, 0.4552, 0.7974], ["Sc", 0.2385, 0.4809, 0.8557], ["O", 0.4471, 0.9825, 0.4943], ["Er", 0.8246, 0.7114, 0.9113], ["O", 0.9119, 0.0216, 0.8119], ["O", 0.3412, 0.5061, 0.7263], ["Sc", 0.7848, 0.8734, 0.6191], ["Sc", 0.9417, 0.8729, 0.7679], ["O", 0.8515, 0.2727, 0.58], ["Er", 0.4301, 0.9166, 0.6463], ["O", 0.6195, 0.1281, 0.4575], ["O", 0.2683, 0.9974, 0.6821], ["O", 0.793, 0.7659, 0.4824], ["O", 0.1421, 0.1367, 0.9812], ["O", 0.8211, 0.777, 0.6761], ["Sc", 0.2257, 0.9226, 0.7404], ["O", 0.568, 0.4446, 0.5881], ["O", 0.5095, 0.3101, 0.7535], ["Sc", 0.1632, 0.7926, 0.6028], ["O", 0.0821, 0.054, 0.746], ["O", 0.6192, 0.8934, 0.8927], ["Sc", 0.4938, 0.3939, 0.6971], ["O", 0.1227, 0.1289, 0.4522], ["O", 0.179, 0.6824, 0.8771], ["O", 0.0287, 0.7312, 0.9546], ["O", 0.5482, 0.2359, 0.9557], ["O", 0.3728, 0.3806, 0.9856], ["O", 0.6065, 0.8408, 0.6128], ["Sc", 0.1328, 0.5736, 0.5124], ["Er", 0.9702, 0.0987, 0.5884], ["Sc", 0.1773, 0.4413, 0.7584], ["O", 0.0277, 0.0722, 0.9038], ["O", 0.2943, 0.3631, 0.8074], ["O", 0.0603, 0.7046, 0.5511], ["O", 0.7326, 0.1768, 0.7872], ["Er", 0.2458, 0.5293, 0.6605], ["O", 0.0546, 0.9214, 0.6228], ["Er", 0.8595, 0.1559, 0.9235], ["O", 0.624, 0.6222, 0.4496], ["Sc", 0.2432, 0.1781, 0.6628], ["O", 0.8639, 0.9238, 0.5648], ["O", 0.8229, 0.5205, 0.5702], ["Sc", 0.4884, 0.2784, 0.6091], ["Sc", 0.3596, 0.0226, 0.8365], ["O", 0.9602, 0.5026, 0.4778], ["O", 0.1414, 0.3614, 0.8933], ["O", 0.9965, 0.9527, 0.4851], ["O", 0.8296, 0.0407, 0.6413], ["Sc", 0.4525, 0.6716, 0.7231], ["O", 0.6078, 0.0523, 0.7113], ["O", 0.8612, 0.8647, 0.9848], ["Sc", 0.2837, 0.7254, 0.8174], ["O", 0.3954, 0.5814, 0.8433], ["O", 0.6403, 0.4334, 0.8242], ["Er", 0.7163, 0.9704, 0.8338], ["O", 0.0815, 0.5114, 0.7083], ["Sc", 0.5121, 0.7474, 0.8846], ["Sc", 0.2132, 0.735, 0.9366], ["O", 0.1685, 0.1509, 0.5682], ["O", 0.5344, 0.0576, 0.8225], ["O", 0.7215, 0.0468, 0.9612], ["O", 0.2468, 0.9175, 0.9575], ["O", 0.3146, 0.8969, 0.5713], ["O", 0.4808, 0.6636, 0.5459], ["Sc", 0.2007, 0.3355, 0.5562], ["O", 0.8905, 0.466, 0.6512]]}, "structure_after_r2scan": {"lattice_angstrom": [[10.88, 0.0, 0.0], [0.0, 10.88, 0.0], [0.0, 0.0, 31.161]], "sites_fractional": [["Si", 0.0254, 0.0158, 0.4382], ["Si", 0.2079, 0.2475, 0.4419], ["Si", 0.0048, 0.5274, 0.4291], ["Si", 0.2342, 0.7235, 0.4334], ["Si", 0.5071, 0.0281, 0.4466], ["Si", 0.7245, 0.2264, 0.4401], ["Si", 0.5239, 0.5151, 0.4328], ["Si", 0.7242, 0.7281, 0.4372], ["Si", 0.1132, 0.3755, 0.3915], ["Si", 0.3681, 0.1381, 0.4009], ["Si", 0.1302, 0.877, 0.3935], ["Si", 0.3773, 0.6199, 0.3911], ["Si", 0.6294, 0.3693, 0.3926], ["Si", 0.8702, 0.1178, 0.3973], ["Si", 0.6133, 0.8805, 0.3993], ["Si", 0.8644, 0.6357, 0.3893], ["Si", 0.9912, 0.2442, 0.3498], ["Si", 0.2562, 0.0053, 0.3514], ["Si", 0.0019, 0.7548, 0.3487], ["Si", 0.2474, 0.4963, 0.3487], ["Si", 0.4963, 0.2489, 0.3508], ["Si", 0.7458, 0.996, 0.3517], ["Si", 0.4996, 0.7538, 0.3502], ["Si", 0.7498, 0.4967, 0.3481], ["Si", 0.125, 0.125, 0.3055], ["Si", 0.375, 0.375, 0.3055], ["Si", 0.125, 0.625, 0.3055], ["Si", 0.375, 0.875, 0.3055], ["Si", 0.625, 0.125, 0.3055], ["Si", 0.875, 0.375, 0.3055], ["Si", 0.625, 0.625, 0.3055], ["Si", 0.875, 0.875, 0.3055], ["Si", 0.0, 0.0, 0.2619], ["Si", 0.25, 0.25, 0.2619], ["Si", 0.0, 0.5, 0.2619], ["Si", 0.25, 0.75, 0.2619], ["Si", 0.5, 0.0, 0.2619], ["Si", 0.75, 0.25, 0.2619], ["Si", 0.5, 0.5, 0.2619], ["Si", 0.75, 0.75, 0.2619], ["Si", 0.125, 0.375, 0.2182], ["Si", 0.375, 0.125, 0.2182], ["Si", 0.125, 0.875, 0.2182], ["Si", 0.375, 0.625, 0.2182], ["Si", 0.625, 0.375, 0.2182], ["Si", 0.875, 0.125, 0.2182], ["Si", 0.625, 0.875, 0.2182], ["Si", 0.875, 0.625, 0.2182], ["Si", 0.0, 0.25, 0.1746], ["Si", 0.25, 0.0, 0.1746], ["Si", 0.0, 0.75, 0.1746], ["Si", 0.25, 0.5, 0.1746], ["Si", 0.5, 0.25, 0.1746], ["Si", 0.75, 0.0, 0.1746], ["Si", 0.5, 0.75, 0.1746], ["Si", 0.75, 0.5, 0.1746], ["Si", 0.125, 0.125, 0.1309], ["Si", 0.375, 0.375, 0.1309], ["Si", 0.125, 0.625, 0.1309], ["Si", 0.375, 0.875, 0.1309], ["Si", 0.625, 0.125, 0.1309], ["Si", 0.875, 0.375, 0.1309], ["Si", 0.625, 0.625, 0.1309], ["Si", 0.875, 0.875, 0.1309], ["Si", 0.0007, 0.9985, 0.0893], ["Si", 0.2546, 0.2451, 0.0861], ["Si", 0.0016, 0.4985, 0.0867], ["Si", 0.2517, 0.7497, 0.0856], ["Si", 0.4979, 0.0003, 0.0849], ["Si", 0.7527, 0.2502, 0.0844], ["Si", 0.5071, 0.498, 0.0873], ["Si", 0.7472, 0.7507, 0.0871], ["Si", 0.1328, 0.3764, 0.0436], ["Si", 0.377, 0.1224, 0.0377], ["Si", 0.1206, 0.8787, 0.044], ["Si", 0.3834, 0.6224, 0.0437], ["Si", 0.633, 0.3825, 0.0393], ["Si", 0.8836, 0.1177, 0.0428], ["Si", 0.6165, 0.8683, 0.0409], ["Si", 0.8777, 0.6286, 0.0446], ["Si", 0.0355, 0.2274, 0.0021], ["Si", 0.2244, 0.0071, 0.9959], ["Si", 0.9767, 0.7734, 0.0005], ["Si", 0.276, 0.4849, 0.0003], ["Si", 0.4831, 0.2815, 0.9979], ["Si", 0.7674, 0.9723, 0.0024], ["Si", 0.518, 0.718, 0.9936], ["Si", 0.7468, 0.5322, 0.9957], ["O", 0.123, 0.6205, 0.445], ["O", 0.125, 0.3909, 0.6269], ["Sc", 0.3291, 0.0789, 0.5563], ["Sc", 0.9743, 0.6679, 0.697], ["O", 0.9223, 0.813, 0.8641], ["O", 0.6293, 0.2781, 0.654], ["O", 0.5278, 0.8181, 0.6966], ["O", 0.0441, 0.428, 0.5471], ["Sc", 0.0223, 0.6717, 0.8328], ["O", 0.8725, 0.2397, 0.7083], ["O", 0.2014, 0.2722, 0.714], ["O", 0.0795, 0.6496, 0.6391], ["Sc", 0.1899, 0.1815, 0.7777], ["O", 0.558, 0.6036, 0.7674], ["Sc", 0.9923, 0.5147, 0.6026], ["O", 0.2156, 0.3165, 0.488], ["O", 0.3851, 0.2683, 0.5543], ["O", 0.1782, 0.0923, 0.8386], ["Sc", 0.0009, 0.9877, 0.6822], ["O", 0.0577, 0.1528, 0.6531], ["O", 0.3794, 0.8403, 0.8511], ["O", 0.1559, 0.5616, 0.8045], ["O", 0.2684, 0.5056, 0.5498], ["O", 0.0558, 0.8243, 0.7152], ["O", 0.3572, 0.1095, 0.8954], ["Sc", 0.9137, 0.1558, 0.7651], ["O", 0.9652, 0.2881, 0.9607], ["Sc", 0.8717, 0.3927, 0.5239], ["O", 0.8713, 0.3087, 0.8797], ["O", 0.0405, 0.2913, 0.7774], ["O", 0.3206, 0.7644, 0.7553], ["Sc", 0.5233, 0.1305, 0.7636], ["O", 0.9141, 0.6766, 0.7739], ["O", 0.6416, 0.6356, 0.9793], ["O", 0.4673, 0.4514, 0.4748], ["O", 0.3374, 0.058, 0.7704], ["O", 0.3677, 0.3361, 0.6508], ["O", 0.8274, 0.5157, 0.9513], ["Sc", 0.0144, 0.3324, 0.6812], ["Sc", 0.0379, 0.9594, 0.8529], ["O", 0.3429, 0.7044, 0.6382], ["Er", 0.5319, 0.6438, 0.6131], ["O", 0.7823, 0.2926, 0.4816], ["O", 0.5413, 0.553, 0.6745], ["Er", 0.5481, 0.0771, 0.918], ["O", 0.2255, 0.5608, 0.9594], ["Sc", 0.6921, 0.8745, 0.7188], ["O", 0.7226, 0.8356, 0.7807], ["Sc", 0.9238, 0.821, 0.5178], ["O", 0.448, 0.7428, 0.9474], ["Sc", 0.7509, 0.3877, 0.6123], ["Sc", 0.9682, 0.4248, 0.9121], ["O", 0.9249, 0.5665, 0.8719], ["Sc", 0.1798, 0.1707, 0.9], ["O", 0.115, 0.8371, 0.8058], ["Er", 0.7235, 0.6294, 0.8045], ["O", 0.8531, 0.9894, 0.7258], ["O", 0.7002, 0.1411, 0.8796], ["Sc", 0.4053, 0.8066, 0.5221], ["Sc", 0.445, 0.4711, 0.5353], ["O", 0.4055, 0.0954, 0.6159], ["O", 0.2775, 0.7431, 0.4836], ["Sc", 0.7372, 0.146, 0.6835], ["O", 0.6756, 0.676, 0.8679], ["Sc", 0.7312, 0.2861, 0.8402], ["Sc", 0.4797, 0.4548, 0.7964], ["Sc", 0.2396, 0.472, 0.8545], ["O", 0.4474, 0.9785, 0.4935], ["Er", 0.8311, 0.6997, 0.9116], ["O", 0.9102, 0.0118, 0.8127], ["O", 0.3413, 0.5024, 0.723], ["Sc", 0.7805, 0.8682, 0.6188], ["Sc", 0.9398, 0.8671, 0.7691], ["O", 0.8513, 0.2642, 0.5789], ["Er", 0.4224, 0.9045, 0.6442], ["O", 0.6185, 0.1268, 0.4569], ["O", 0.2685, 0.9891, 0.6821], ["O", 0.7898, 0.7652, 0.4818], ["O", 0.1421, 0.1329, 0.9792], ["O", 0.8212, 0.7739, 0.676], ["Sc", 0.2238, 0.9165, 0.7408], ["O", 0.5631, 0.4375, 0.5881], ["O", 0.511, 0.3092, 0.752], ["Sc", 0.1555, 0.7858, 0.6014], ["O", 0.0802, 0.0492, 0.7464], ["O", 0.6124, 0.9031, 0.8889], ["Sc", 0.4936, 0.3913, 0.6953], ["O", 0.1201, 0.1271, 0.4507], ["O", 0.1799, 0.6747, 0.876], ["O", 0.0263, 0.7259, 0.9537], ["O", 0.5494, 0.2387, 0.9547], ["O", 0.373, 0.3789, 0.9841], ["O", 0.6016, 0.8322, 0.612], ["Sc", 0.1294, 0.5684, 0.5125], ["Er", 0.9671, 0.0925, 0.5895], ["Sc", 0.1801, 0.4355, 0.7572], ["O", 0.0186, 0.0695, 0.9034], ["O", 0.2936, 0.3547, 0.8054], ["O", 0.0601, 0.7049, 0.5497], ["O", 0.7365, 0.1716, 0.7901], ["Er", 0.241, 0.5218, 0.6599], ["O", 0.0512, 0.9154, 0.623], ["Er", 0.8552, 0.1541, 0.9246], ["O", 0.6206, 0.6227, 0.4489], ["Sc", 0.2423, 0.1702, 0.6626], ["O", 0.8638, 0.9207, 0.5654], ["O", 0.8205, 0.5123, 0.5709], ["Sc", 0.4846, 0.2699, 0.6086], ["Sc", 0.3585, 0.0193, 0.8384], ["O", 0.9613, 0.5015, 0.4782], ["O", 0.143, 0.3536, 0.8926], ["O", 0.9941, 0.9502, 0.4836], ["O", 0.8257, 0.0351, 0.6418], ["Sc", 0.4517, 0.6682, 0.7212], ["O", 0.6078, 0.0481, 0.7139], ["O", 0.8594, 0.8611, 0.9828], ["Sc", 0.2836, 0.7183, 0.817], ["O", 0.3939, 0.5729, 0.8408], ["O", 0.6459, 0.4374, 0.8225], ["Er", 0.7101, 0.9811, 0.8325], ["O", 0.0813, 0.5059, 0.7076], ["Sc", 0.5153, 0.7533, 0.8855], ["Sc", 0.2102, 0.7298, 0.9365], ["O", 0.1629, 0.1418, 0.5674], ["O", 0.5303, 0.0634, 0.8222], ["O", 0.7179, 0.0411, 0.9596], ["O", 0.2423, 0.915, 0.9554], ["O", 0.3144, 0.8879, 0.5721], ["O", 0.4773, 0.6562, 0.5465], ["Sc", 0.1985, 0.3259, 0.5531], ["O", 0.8875, 0.4494, 0.6513]]}, "definitions": "The barrier for holes is the channel's valence edge less the insulator's, and that for electrons is the insulator's conduction edge less the channel's. By our own rule, the glass's valence edge passes over one filled level for every 20 anions, which in oxides usually puts it 0.2 to 0.7 eV under the highest, and with nitrogen can put it further. Its conduction edge passes over up to as many empty levels that are spread over fewer than ten atoms.", "run_times": ["r²SCAN and HSE06 on the channel's crystal in our DFT code (8 atoms): 26 s on 16 vCPUs (Intel Xeon).", "melt, quench and vibrations of the glass with PET-MAD, 6 runs (100 atoms): 1,855 to 2,934 s each on 4 vCPUs (AMD EPYC).", "r²SCAN relaxation of the glass in our DFT code, 6 runs (100 atoms): 151 to 517 s each on 16 vCPUs (AMD EPYC, Intel Xeon).", "levels of the glass in our DFT code, once with HSE06 and twice with dielectric-dependent PBE0, 6 runs (100 atoms): 275 to 512 s each on 16 vCPUs (AMD EPYC, Intel Xeon).", "melt and quench of the insulator on the channel with PET-MAD, 10 runs (219 atoms): 713 to 1,562 s each on 16 vCPUs (AMD EPYC, Intel Xeon).", "r²SCAN relaxation of the stack in our DFT code, 10 runs (219 atoms): 120 to 293 s each on 16 vCPUs (AMD EPYC, Intel Xeon)."]}